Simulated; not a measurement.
{"formula": "Pd5AuSn4", "space_group": "Immm", "property": "electric field gradients and quadrupole couplings", "method": {"name": "r²SCAN", "program": "our DFT code", "known_error": "These runs use's own PAW data, which differ from the ground state's."}, "notes": ["The gradients are for atoms at rest. Vzz is the tensor's principal value of largest size. A coupling is the size of eQVzz/h, for the isotope's tabulated quadrupole moment Q (Stone, IAEA, INDC(NDS)-0833, 2021). A site's number counts its element's sites in the structure's order.", "Spin–orbit coupling is left out, which can move the gradients at and beside Au and Sn. In our tests it moved some heavy elements' by next to nothing, and Bi's in Bi₂Se₃ by over half."], "caution": "Some of these results are doubtful; see the notes after them.", "values": {"sites": {"Pd1": {"Vzz_1e21_V_per_m2": 6.75, "asymmetry": 0.44, "isotope": "105Pd", "quadrupole_coupling_size_MHz": 108, "highest_NQR_line_MHz": 31.2}, "Pd2": {"Vzz_1e21_V_per_m2": -6.72, "asymmetry": 0.06, "isotope": "105Pd", "quadrupole_coupling_size_MHz": 107, "highest_NQR_line_MHz": 32.2}, "Au": {"Vzz_1e21_V_per_m2": -6.24, "asymmetry": 0.33, "Vzz_axis": "along b", "isotope": "197Au", "quadrupole_coupling_size_MHz": 82.5, "highest_NQR_line_MHz": 42.0}, "Sn1": {"Vzz_1e21_V_per_m2": -2.81, "asymmetry": 0.33}, "Sn2": {"Vzz_1e21_V_per_m2": -22.5, "asymmetry": 0.58}}}, "structure": {"cell": {"a": 3.613, "b": 8.492, "c": 12.525}, "sites": [["Pd", "2a", 0, 0, 0], ["Pd", "8l", 0, 0.216, 0.1638], ["Au", "2d", 0.5, 0, 0.5], ["Sn", "4h", 0, 0.2562, 0.5], ["Sn", "4j", 0.5, 0, 0.24]], "relaxed_in": "r²SCAN", "starting_structure": "a calculated one from the Alexandria database"}, "ground_state": {"method": "r²SCAN", "program": "our DFT code", "energy_above_hull_meV_per_atom": 90, "magnetic_order": "none"}, "notes_on_the_results": {"notes": ["At Au, a coarser mesh of k-points changes the gradient by 5%.", "By Löwdin's projections in our DFT code, Au's d orbitals hold 9.66 electrons, and dxy + dx²−y² − (dxz + dyz)/2 − dz² is +0.06, with z along the axis of Vzz. These counts move charge from anions to cations, so they compare only between sites with like neighbours, and to about 0.03 electron. A positive imbalance makes Vzz more positive, but uneven p orbitals, which aren't counted, often outweigh it.", "The gradient at Pd1 and Pd2 is what is left of large parts that cancel. In our repeats of gradients over 0.3 × 10²¹ V/m² that passed our other checks, our DFT code's and VASP's sizes differed by over a quarter at 3 of 36 sites of Pd.", "The gradient at Au is less sure than the known error says. Those of linear gold(I) were 11 to 38% too small, and those of square-planar gold(III) up to 1.9 mm/s off, most of all where the measured one is near zero.", "At Pd1, Pd2, Sn1 and Sn2, a coarser mesh of k-points may change the gradient by up to a quarter, or by 0.04 × 10²¹ V/m² where it is small."]}, "run_times": {"this_property": ["Our DFT code, r²SCAN single point with electric field gradients (10 atoms, 2,160 k-points): 64 s on 16 vCPUs (Intel Xeon).", "Our DFT code, r²SCAN single point with electric field gradients on a coarser k-mesh as a check (10 atoms, 1,080 k-points): 2.5 min on 4 vCPUs (Intel Xeon).", "Our DFT code, r²SCAN single point (10 atoms, 432 k-points): 72 s on 4 vCPUs (Intel Xeon).", "Together these used 32 vCPU-minutes."]}}